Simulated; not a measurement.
{"formula": "AuIn5S8", "space_group": "F-43m", "property": "elastic stiffness", "method": {"name": "r²SCAN, from the stresses under strains of about 1% with the atoms relaxed, at 0 K", "program": "dft", "known_error": "In our tests of r²SCAN on semiconductors and insulators without moments, the bulk modulus was typically 6% from the measured one (167 crystals), and the shear modulus 4%, mostly too high (57). The strained cells have tetrahedra with Blöchl's correction."}, "notes": ["The constants are the independent ones, in Voigt's notation.", "The first three moduli are a polycrystal's, as Hill's means of Reuss's and Voigt's bounds, and they give the sound speeds and the Debye temperature. The hydrostatic bulk modulus is a single crystal's, in the limit of zero pressure. The minimum conductivity is Cahill's estimate of what vibrations alone would carry in the same solid fully disordered, at high temperature, and isn't the crystal's.", "An elastically stable crystal can still have unstable vibrations.", "The values leave out spin–orbit coupling.", "The remaining notes are on the crystal's structure and ground state.", "The ground state's two gaps alone don't show whether spin–orbit coupling has inverted the bands."], "caution": "The crystal's structure or ground state is in some doubt; see the notes after the results.", "structure": {"cell": {"a": 10.857}, "sites": [["Au", "4a", 0, 0, 0], ["In", "4c", 0.25, 0.25, 0.25], ["In", "16e", 0.6305, 0.6305, 0.6305], ["S", "16e", 0.3838, 0.3838, 0.3838], ["S", "16e", 0.8684, 0.8684, 0.8684]], "relaxed_in": "r²SCAN", "starting_structure": "a calculated one from the Alexandria database"}, "values": {"bulk_modulus_GPa": 76.6, "shear_modulus_GPa": 22.2, "young_modulus_GPa": 60.9, "poisson_ratio": 0.37, "elastically_stable": true, "elastic_constants_GPa": {"C11": 92.6, "C12": 68.6, "C44": 33.7}, "density_g_per_cm3": 5.33, "hydrostatic_bulk_modulus_GPa": 76.6, "bulk_modulus_bounds_GPa": [76.6, 76.6], "shear_modulus_bounds_GPa": [19.5, 25.0], "universal_anisotropy_index": 1.4, "bulk_over_shear_modulus": 3.44, "young_moduli_along_x_y_z_GPa": [34.2, 34.2, 34.2], "linear_compressibilities_along_x_y_z_per_TPa": [4.35, 4.35, 4.35], "longitudinal_sound_speed_km_per_s": 4.46, "transverse_sound_speed_km_per_s": 2.04, "mean_sound_speed_km_per_s": 2.3, "debye_temperature_K": 241, "minimum_lattice_thermal_conductivity_W_per_m_K": 0.59}, "ground_state": {"method": "r²SCAN", "program": "dft", "energy_above_hull_meV_per_atom": 22, "magnetic_order": "none"}, "notes_on_the_results": {"notes": ["The remaining notes are on the crystal's structure and ground state.", "In r²SCAN, a gap as narrow as this crystal's is often half the real one, or less."]}, "run_times": {"this_property": ["r²SCAN relaxation in a fixed cell for the elastic constants, 3 runs (14 atoms, 9×9×9 k-mesh): from 9 s (1 step) to 61 s (6 steps) on 16 vCPUs (AMD EPYC), summing to 1.9 min.", "r²SCAN single point for the elastic constants (14 atoms, 9×9×9 k-mesh): 9 s on 16 vCPUs (AMD EPYC).", "Together these used 34 vCPU-minutes."]}}